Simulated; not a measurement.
{"formula": "La2YRhO6", "space_group": "P2_1/c", "property": "point defect", "of": {"defect": "Ho on La's site"}, "method": {"name": "HSE06 supercell at one k-point, with the atoms held where r²SCAN left them after a search in PBEsol, and corrected for its size, with the 4f electrons of Ho held in the core, as many as Ho³⁺ has", "program": "VASP 6.6.1, with our DFT code for the band gap and the permittivities, and pydefect 0.10.1 for the correction", "known_error": "This sort of defect wasn't checked systematically, but donors' levels deeper than 0.1 eV were 0.3 eV from measured ones on average, and anion vacancies' 0.5 eV; any level at which the 4f shell of Ho gains or loses an electron is missing, and so is any charge that needs one."}, "notes": ["Charges from +2 to −2 were calculated, in a supercell of 80 atoms whose images lie 11.4 Å apart. There, at one mean-value k-point, away from Γ, VASP relaxed 16 defect structures with PBEsol, and then, with r²SCAN, the best at each charge that the defect held. A relaxation stops, often at its first step in the second functional, once it is predicted to gain under 4 meV more in the first or 8 meV in the second, and that gain is counted. One that runs out of steps may have up to 50 meV left. The size correction (after Kumagai and Oba) uses a static permittivity of 21 to 23 by axis.", "The 4f electrons of Ho are held in the core, so any band edge, level or trapping that they would bring is left out.", "An electron that might trap itself beside it wasn't sought. Only the nearest neighbours are listed, so longer bonds may be left out.", "In such a compound of Rh, HSE06's gap may be too wide as well as too narrow, and the levels' depths err with it.", "The remaining notes are on the crystal's structure and ground state.", "In our tests on compounds of Rh, Ir, Pd, Pt or Au with oxygen or a halogen, the gap in r²SCAN was typically 30 to 50% narrower than HSE06's, which may itself be too wide."], "caution": "Some of these results are doubtful; see the notes after them.", "values": {"host_band_gap_eV": 3.63, "stable_charges": null, "transition_levels": [{"charges": "+1/0", "above_valence_band_eV": null, "below_conduction_band_eV": null}]}, "structure": {"cell": {"a": 5.712, "b": 5.904, "c": 9.88, "beta": 124.25}, "sites": [["La", "4e", 0.2673, 0.0536, 0.7509], ["Y", "2a", 0, 0, 0], ["Rh", "2d", 0.5, 0, 0.5], ["O", "4e", 0.1536, 0.0382, 0.2612], ["O", "4e", 0.2649, 0.6949, 0.0554], ["O", "4e", 0.3678, 0.2098, 0.0563]], "relaxed_in": "r²SCAN", "starting_structure": "a calculated one from the Alexandria database"}, "ground_state": {"method": "r²SCAN", "program": "our DFT code", "energy_above_hull_meV_per_atom": 32, "magnetic_order": "none"}, "notes_on_the_results": {"notes": ["VASP then ran HSE06 on two of the defect's structures and on the perfect cell, with the atoms held. Those are the states that were stable in r²SCAN or might become so, and the hybrid hasn't tested any other charge. The valence-band top is the perfect cell's highest level, moved by r²SCAN's step from its k-point to the true top, and the gap of 3.6 eV is HSE06's by our DFT code.", "The study in r²SCAN has these doubts. A hole traps itself beside it by 0.50 eV, and in the perfect crystal by 0.46 eV, so the defect hardly binds it, and the energy and levels at a charge of +1 aren't counted. The hybrid ran only on its structures, so a level beside a charge of +1 isn't settled here either.", "As the Fermi level rises through the gap, the defect's charge seems to go from +1 to 0. (+1/0) isn't settled, and came out 0.34 eV above the valence-band top and 3.29 eV below the conduction-band bottom. No negative state was found to be stable in the gap.", "Counting from the valence-band top, the study from r²SCAN's energies, in the same gap, has (+1/0) at 0.50 eV. That study's energy at a charge of +1 isn't plain r²SCAN's, whose self-interaction tends to spread a carrier. The trapped hole's energy is taken from its orbital, as calculated in the same structure without that carrier. Not all of that study's levels are settled.", "At a charge of 0, it has 7 O at 2.28 to 2.91 Å, where La had 7 O at 2.40 to 2.89 Å. At a charge of +1, with one unpaired electron and 73% of the atoms' spin on one Rh, it has 7 O at 2.25 to 3.01 Å, where La had 7 O at 2.40 to 2.89 Å.", "With self-interaction taken out, the study in r²SCAN traps a hole 0.50 eV from the valence-band top, at a charge of +1. Methods can differ by half an eV or more on such a carrier, even on one structure."]}, "run_times": {"this_property": ["Our DFT code, r²SCAN single point (20 atoms, 36 k-points): 19 s on 4 vCPUs (Intel Xeon).", "Our DFT code, HSE06 single point with band energies (20 atoms, 36 k-points, bands at 6 k-points): 3.5 min on 16 vCPUs (Intel Xeon).", "Our DFT code, r²SCAN single point with band energies (20 atoms, 80 k-points, bands at 4 k-points): 24 s on 4 vCPUs (Intel Xeon).", "Our DFT code, r²SCAN DFPT Γ-point phonons, permittivity and Born charges with their ground state (20 atoms, 60 k-points, further k-points of its own for the field's response): 96 s on 16 vCPUs (Intel Xeon).", "pydefect, finite-size charge corrections, 24 runs: 2 to 4 s each on 4 vCPUs, summing to 59 s.", "Its runs, timed or not, include those on the perfect crystal, and the semilocal search for the defect's structures."]}}